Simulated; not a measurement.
{"formula": "TlAgSnBr6", "space_group": "P-31c", "property": "Bader charges", "method": {"name": "r²SCAN+rVV10, with Bader's analysis of the density", "program": "our DFT code", "known_error": "In our tests on over 100 crystals, our DFT code's and VASP's mean charges of an element differed by 0.01 e in the median, and by about 0.3 e at most, in perchlorates, where our DFT code's match a calculation with all the electrons."}, "notes": ["A Bader charge is not an oxidation state: in a salt it's usually smaller, and in an alloy it also counts how the atoms share the space.", "Our own script averages the atoms' charges, and gives any maximum of the density on a bond between two like atoms of a non-metal or metalloid to those atoms.", "The values leave out spin–orbit coupling.", "The remaining notes are on the crystal's structure and ground state.", "r²SCAN+rVV10 puts Cu's and Ag's filled d levels too high, so such a compound's gap is typically 1 to 2 eV too narrow, and can close."], "structure": {"cell": {"a": 7.139, "c": 13.594}, "sites": [["Tl", "2b", 0, 0, 0], ["Ag", "2c", "1/3", "2/3", 0.25], ["Sn", "2d", "2/3", "1/3", 0.25], ["Br", "12i", 0.0231, 0.3799, 0.6368]], "relaxed_in": "r²SCAN+rVV10", "starting_structure": "a calculated one from the Alexandria database"}, "values": {"mean_charges_e": {"Tl": 0.72, "Ag": 0.55, "Sn": 1.78, "Br": -0.51}, "mean_basin_volumes_Å3": {"Tl": 32.2, "Ag": 20.2, "Sn": 14.9, "Br": 37.8}}, "ground_state": {"method": "r²SCAN+rVV10", "program": "our DFT code", "energy_above_hull_meV_per_atom": 55, "magnetic_order": "none"}, "run_times": {"this_property": ["Our DFT code, r²SCAN+rVV10 single point with Bader charges (18 atoms, 75 k-points): 13 s on 16 vCPUs (Intel Xeon)."]}}